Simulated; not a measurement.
{"series": "On ScF₃(100) at its fivefold site, one Sc atom takes 2 of an anionic ligand in exchange for the surface's halide", "what_changes": "the ligand", "about": "These values are gathered from the members' own records, and the series may have further members that aren't given here. A pair of members is compared in the methods that have both. The methods disagree on it if two put it in opposite orders, each by more than any stated margin, and it's otherwise too close to tell if one is within that margin. Signs are counted likewise. A percentage is null where the mean size is within the margin. Agreement between methods doesn't show that they're right.", "quantities": [{"quantity": "the energy to take up the last ligand from its acid, in eV", "methods_and_checks": ["A model of a step in thermal atomic layer etching. Materials and reagents are varied systematically, so this pair needn't be a known or workable etch. Each value is the energy of its equation's right side less the left, so a large positive one is a very unfavourable step. What isn't in square brackets is a gas. Each gas is the one written molecule, though some would condense or form dimers, as those of Al and Ga do strongly. Plane-wave PAW DFT, with no zero-point terms. Learned potentials proposed the structures, r²SCAN+rVV10 converged them, and any other method is a single point on those. RPBE has no dispersion term, so can put a state that dispersion binds, as it does a large adsorbed molecule, far too high. This sort missed our check against the temperatures at which chlorosilanes and TiCl₄ begin to etch fluoride powders, which tests only an order. Over 17 cases, the energy of an atom's whole removal from one flat face in r²SCAN+rVV10 put 28 of 38 like pairs (74%) in the measured order, where the mark was 75% and chance gives 50%. Those cases rest on seven slabs, and no other ligand or sort of surface was tested. With two or more ligands on the atom, one search alone can miss a far lower form. "], "members": [{"member": "Br", "note": "[Sc with 1 Br] + HBr → [Sc with 2 Br] + HF. Its own record lists a doubt.", "r²SCAN+rVV10": 0.02, "HSE06-D3(BJ)": 0.01, "rev-vdW-DF2": 0.22, "RPBE": 0.66, "ωB97M-V": 0.02}, {"member": "CF₃COO", "note": "[Sc with 1 CF₃COO] + CF₃COOH → [Sc with 2 CF₃COO] + HF. By a learned potential, the surface with 2 CF₃COO on its Sc atom and 2 F fewer is metastable by about 0.7 eV. Its own record lists a doubt.", "r²SCAN+rVV10": -0.19, "HSE06-D3(BJ)": -0.04, "rev-vdW-DF2": 0.04, "RPBE": 0.82, "ωB97M-V": -0.2}, {"member": "CH₃", "note": "[Sc with 1 CH₃] + CH₄ → [Sc with 2 CH₃] + HF. With 2 CH₃, a form with a ligand on a neighbouring atom may lie lower. By a learned potential, the surface with 1 CH₃ on its Sc atom and 1 F fewer is metastable by about 0.2 eV. Its own record lists a doubt.", "r²SCAN+rVV10": 2.72, "HSE06-D3(BJ)": 2.57, "rev-vdW-DF2": 2.63, "RPBE": 2.68, "ωB97M-V": 2.67}, {"member": "CH₃COO", "note": "[Sc with 1 CH₃COO] + CH₃COOH → [Sc with 2 CH₃COO] + HF. By a learned potential, the surface with 2 CH₃COO on its Sc atom and 2 F fewer is metastable by about 0.5 eV. Its own record lists a doubt.", "r²SCAN+rVV10": -0.32, "HSE06-D3(BJ)": -0.23, "rev-vdW-DF2": -0.14, "RPBE": 0.6, "ωB97M-V": -0.37}, {"member": "Cl", "note": "[Sc with 1 Cl] + HCl → [Sc with 2 Cl] + HF. Its own record lists a doubt.", "r²SCAN+rVV10": 0.07, "HSE06-D3(BJ)": 0.1, "rev-vdW-DF2": 0.23, "RPBE": 0.62, "ωB97M-V": 0.06}, {"member": "C₂H₅", "note": "[Sc with 1 C₂H₅] + C₂H₆ → [Sc with 2 C₂H₅] + HF. With 2 C₂H₅, a form with a ligand on a neighbouring atom may lie lower. Its own record lists a doubt.", "r²SCAN+rVV10": 2.72, "HSE06-D3(BJ)": 2.64, "rev-vdW-DF2": 2.66, "RPBE": 3.03, "ωB97M-V": 2.75}, {"member": "HCOO", "note": "[Sc with 1 HCOO] + HCOOH → [Sc with 2 HCOO] + HF. By a learned potential, the surface with 2 HCOO on its Sc atom and 2 F fewer is metastable by about 0.5 eV. Its own record lists a doubt.", "r²SCAN+rVV10": -0.26, "HSE06-D3(BJ)": -0.16, "rev-vdW-DF2": -0.09, "RPBE": 0.47, "ωB97M-V": -0.3}, {"member": "I", "note": "[Sc with 1 I] + HI → [Sc with 2 I] + HF. By a learned potential, the surface with 2 I on its Sc atom and 2 F fewer is metastable by about 0.2 eV. Its own record lists a doubt.", "r²SCAN+rVV10": 0.12, "HSE06-D3(BJ)": 0.05, "rev-vdW-DF2": 0.34, "RPBE": 0.84, "ωB97M-V": 0.12}, {"member": "Me₂amd", "note": "[Sc with 1 Me₂amd] + H(Me₂amd) → [Sc with 2 Me₂amd] + HF. Me₂amd is N,N'-dimethylacetamidinate. By a learned potential, the surface with 2 Me₂amd on its Sc atom and 2 F fewer is metastable by about 1.2 eV. Its own record lists a doubt.", "r²SCAN+rVV10": 1.4, "HSE06-D3(BJ)": 1.44, "rev-vdW-DF2": 1.49, "RPBE": 2.52, "ωB97M-V": 1.35}, {"member": "NH₂", "note": "[Sc with 1 NH₂] + NH₃ → [Sc with 2 NH₂] + HF. Its own record lists a doubt.", "r²SCAN+rVV10": 1.25, "HSE06-D3(BJ)": 1.17, "rev-vdW-DF2": 1.22, "RPBE": 1.36, "ωB97M-V": 1.22}, {"member": "NMe₂", "note": "[Sc with 1 NMe₂] + HNMe₂ → [Sc with 2 NMe₂] + HF. NMe₂ is dimethylamide. By a learned potential, the surface with 2 NMe₂ on its Sc atom and 2 F fewer is metastable by about 0.5 eV. Its own record lists a doubt.", "r²SCAN+rVV10": 1.53, "HSE06-D3(BJ)": 1.55, "rev-vdW-DF2": 1.6, "RPBE": 2.38, "ωB97M-V": 1.53}, {"member": "OCH₃", "note": "[Sc with 1 OCH₃] + CH₃OH → [Sc with 2 OCH₃] + HF. Its own record lists a doubt.", "r²SCAN+rVV10": 0.54, "HSE06-D3(BJ)": 0.57, "rev-vdW-DF2": 0.54, "RPBE": 0.92, "ωB97M-V": 0.56}, {"member": "OH", "note": "[Sc with 1 OH] + H₂O → [Sc with 2 OH] + HF. With 2 OH, 1 OH lies under the surface, and no way there was calculated. So that state's energy isn't that of binding on top. Its own record lists a doubt.", "r²SCAN+rVV10": 0.5, "HSE06-D3(BJ)": 0.48, "rev-vdW-DF2": 0.49, "RPBE": 0.66, "ωB97M-V": 0.52}, {"member": "OiPr", "note": "[Sc with 1 OiPr] + iPrOH → [Sc with 2 OiPr] + HF. OiPr is isopropoxide. By a learned potential, the surface with 2 OiPr on its Sc atom and 2 F fewer is metastable by about 0.2 eV. Its own record lists a doubt.", "r²SCAN+rVV10": 0.57, "HSE06-D3(BJ)": 0.59, "rev-vdW-DF2": 0.64, "RPBE": 1.42, "ωB97M-V": 0.59}, {"member": "SCH₃", "note": "[Sc with 1 SCH₃] + CH₃SH → [Sc with 2 SCH₃] + HF. Its own record lists a doubt.", "r²SCAN+rVV10": 0.59, "HSE06-D3(BJ)": 0.56, "rev-vdW-DF2": 0.74, "RPBE": 1.36, "ωB97M-V": 0.6}, {"member": "acac", "note": "[Sc with 1 acac] + Hacac → [Sc with 2 acac] + HF. acac is acetylacetonate. By a learned potential, the surface with 2 acac on its Sc atom and 2 F fewer is metastable by about 0.9 eV. Its own record lists a doubt.", "r²SCAN+rVV10": 0.07, "HSE06-D3(BJ)": 0.36, "rev-vdW-DF2": 0.41, "RPBE": 1.9, "ωB97M-V": 0.0}, {"member": "acnac", "note": "[Sc with 1 acnac] + Hacnac → [Sc with 2 acnac] + HF. acnac is 4-iminopent-2-en-2-olate. By a learned potential, the surface with 2 acnac on its Sc atom and 2 F fewer is metastable by about 0.8 eV. Its own record lists a doubt.", "r²SCAN+rVV10": 0.53, "HSE06-D3(BJ)": 0.65, "rev-vdW-DF2": 0.78, "RPBE": 2.1, "ωB97M-V": 0.45}, {"member": "dmae", "note": "[Sc with 1 dmae] + Hdmae → [Sc with 2 dmae] + HF. With 2 dmae, 1 of the surface's own F has gone to a new site, and that state's energy includes this, on which the methods can differ much. dmae is 2-dimethylaminoethoxide. By a learned potential, the surface with 2 dmae on its Sc atom and 2 F fewer is metastable by about 0.3 eV. Its own record lists a doubt.", "r²SCAN+rVV10": -0.48, "HSE06-D3(BJ)": -0.41, "rev-vdW-DF2": -0.35, "RPBE": 0.65, "ωB97M-V": -0.55}, {"member": "tfac", "note": "[Sc with 1 tfac] + Htfac → [Sc with 2 tfac] + HF. tfac is trifluoroacetylacetonate. By a learned potential, the surface with 2 tfac on its Sc atom and 2 F fewer is metastable by about 1.3 eV. Its own record lists a doubt.", "r²SCAN+rVV10": 0.42, "HSE06-D3(BJ)": 0.65, "rev-vdW-DF2": 0.65, "RPBE": 1.85, "ωB97M-V": 0.3}], "agreement": {"margin": 0.03, "all methods but RPBE": {"on_each_member's_sign": {"agree": 16, "disagree": 1, "too_close_to_tell": 2}, "on_each_pair's_order": {"agree": 153, "disagree": 11, "too_close_to_tell": 7}}, "all methods": {"on_each_member's_sign": {"agree": 13, "disagree": 4, "too_close_to_tell": 2}, "on_each_pair's_order": {"agree": 129, "disagree": 30, "too_close_to_tell": 12}}, "HSE06-D3(BJ) against r²SCAN+rVV10": {"on_each_member's_sign": {"agree": 18, "disagree": 0, "too_close_to_tell": 1}, "on_each_pair's_order": {"agree": 155, "disagree": 8, "too_close_to_tell": 8}, "mean_difference": 0.0395, "mean_absolute_difference_as_percent_of_the_mean_size": 11.4, "mean_absolute_difference_in_changes_between_members_as_percent_of_their_mean_size": 12.3}, "rev-vdW-DF2 against r²SCAN+rVV10": {"on_each_member's_sign": {"agree": 17, "disagree": 1, "too_close_to_tell": 1}, "on_each_pair's_order": {"agree": 158, "disagree": 5, "too_close_to_tell": 8}, "mean_difference": 0.121, "mean_absolute_difference_as_percent_of_the_mean_size": 18.7, "mean_absolute_difference_in_changes_between_members_as_percent_of_their_mean_size": 13.7}, "ωB97M-V against r²SCAN+rVV10": {"on_each_member's_sign": {"agree": 17, "disagree": 0, "too_close_to_tell": 2}, "on_each_pair's_order": {"agree": 164, "disagree": 0, "too_close_to_tell": 7}, "mean_difference": -0.0253, "mean_absolute_difference_as_percent_of_the_mean_size": 4.8, "mean_absolute_difference_in_changes_between_members_as_percent_of_their_mean_size": 4.7}, "RPBE against r²SCAN+rVV10": {"on_each_member's_sign": {"agree": 14, "disagree": 4, "too_close_to_tell": 1}, "on_each_pair's_order": {"agree": 133, "disagree": 25, "too_close_to_tell": 13}, "mean_difference": 0.792, "mean_absolute_difference_as_percent_of_the_mean_size": 105.7, "mean_absolute_difference_in_changes_between_members_as_percent_of_their_mean_size": 57.2}}}, {"quantity": "the energy for the atom to leave with its ligands, in eV", "methods_and_checks": ["A model of a step in thermal atomic layer etching. Materials and reagents are varied systematically, so this pair needn't be a known or workable etch. Each value is the energy of its equation's right side less the left, so a large positive one is a very unfavourable step. What isn't in square brackets is a gas. Each gas is the one written molecule, though some would condense or form dimers, as those of Al and Ga do strongly. Plane-wave PAW DFT, with no zero-point terms. Learned potentials proposed the structures, r²SCAN+rVV10 converged them, and any other method is a single point on those. RPBE has no dispersion term, so can put a state that dispersion binds, as it does a large adsorbed molecule, far too high. This sort missed our check against the temperatures at which chlorosilanes and TiCl₄ begin to etch fluoride powders, which tests only an order. Over 17 cases, the energy of an atom's whole removal from one flat face in r²SCAN+rVV10 put 28 of 38 like pairs (74%) in the measured order, where the mark was 75% and chance gives 50%. Those cases rest on seven slabs, and no other ligand or sort of surface was tested. With two or more ligands on the atom, one search alone can miss a far lower form. "], "members": [{"member": "Br", "note": "[Sc with 2 Br] → [vacancy] + ScFBr₂. In r²SCAN+rVV10 the vacancy can heal by 0.5 eV. Its own record lists a doubt.", "r²SCAN+rVV10": 5.22, "HSE06-D3(BJ)": 5.63, "rev-vdW-DF2": 4.78, "RPBE": 3.89, "ωB97M-V": 5.35}, {"member": "CF₃COO", "note": "[Sc with 2 CF₃COO] → [vacancy] + ScF(CF₃COO)₂. By a learned potential, the surface with 2 CF₃COO on its Sc atom and 2 F fewer is metastable by about 0.7 eV. In r²SCAN+rVV10 the vacancy can heal by 0.5 eV. Its own record lists a doubt.", "r²SCAN+rVV10": 5.52, "HSE06-D3(BJ)": 5.85, "rev-vdW-DF2": 5.02, "RPBE": 3.82, "ωB97M-V": 5.66}, {"member": "CH₃", "note": "[Sc with 2 CH₃] → [vacancy] + ScF(CH₃)₂. With 2 CH₃, a form with a ligand on a neighbouring atom may lie lower. In r²SCAN+rVV10 the vacancy can heal by 0.5 eV. Its own record lists a doubt.", "r²SCAN+rVV10": 4.89, "HSE06-D3(BJ)": 5.13, "rev-vdW-DF2": 4.51, "RPBE": 3.61, "ωB97M-V": 4.89}, {"member": "CH₃COO", "note": "[Sc with 2 CH₃COO] → [vacancy] + ScF(CH₃COO)₂. By a learned potential, the surface with 2 CH₃COO on its Sc atom and 2 F fewer is metastable by about 0.5 eV. In r²SCAN+rVV10 the vacancy can heal by 0.5 eV. Its own record lists a doubt.", "r²SCAN+rVV10": 5.57, "HSE06-D3(BJ)": 5.96, "rev-vdW-DF2": 5.13, "RPBE": 3.99, "ωB97M-V": 5.74}, {"member": "Cl", "note": "[Sc with 2 Cl] → [vacancy] + ScFCl₂. In r²SCAN+rVV10 the vacancy can heal by 0.5 eV. Its own record lists a doubt.", "r²SCAN+rVV10": 5.17, "HSE06-D3(BJ)": 5.52, "rev-vdW-DF2": 4.75, "RPBE": 3.94, "ωB97M-V": 5.29}, {"member": "C₂H₅", "note": "[Sc with 2 C₂H₅] → [vacancy] + ScF(C₂H₅)₂. With 2 C₂H₅, a form with a ligand on a neighbouring atom may lie lower. In r²SCAN+rVV10 the vacancy can heal by 0.5 eV. Its own record lists a doubt.", "r²SCAN+rVV10": 4.92, "HSE06-D3(BJ)": 5.15, "rev-vdW-DF2": 4.51, "RPBE": 3.29, "ωB97M-V": 4.92}, {"member": "HCOO", "note": "[Sc with 2 HCOO] → [vacancy] + ScF(HCOO)₂. By a learned potential, the surface with 2 HCOO on its Sc atom and 2 F fewer is metastable by about 0.5 eV. In r²SCAN+rVV10 the vacancy can heal by 0.5 eV. Its own record lists a doubt.", "r²SCAN+rVV10": 5.57, "HSE06-D3(BJ)": 5.96, "rev-vdW-DF2": 5.15, "RPBE": 4.24, "ωB97M-V": 5.73}, {"member": "I", "note": "[Sc with 2 I] → [vacancy] + ScFI₂. By a learned potential, the surface with 2 I on its Sc atom and 2 F fewer is metastable by about 0.2 eV. In r²SCAN+rVV10 the vacancy can heal by 0.5 eV. Its own record lists a doubt.", "r²SCAN+rVV10": 5.29, "HSE06-D3(BJ)": 5.79, "rev-vdW-DF2": 4.84, "RPBE": 3.84, "ωB97M-V": 5.45}, {"member": "Me₂amd", "note": "[Sc with 2 Me₂amd] → [vacancy] + ScF(Me₂amd)₂. By a learned potential, the surface with 2 Me₂amd on its Sc atom and 2 F fewer is metastable by about 1.2 eV. In r²SCAN+rVV10 the vacancy can heal by 0.5 eV. Its own record lists a doubt.", "r²SCAN+rVV10": 4.28, "HSE06-D3(BJ)": 4.59, "rev-vdW-DF2": 3.85, "RPBE": 2.2, "ωB97M-V": 4.36}, {"member": "NH₂", "note": "[Sc with 2 NH₂] → [vacancy] + ScF(NH₂)₂. In r²SCAN+rVV10 the vacancy can heal by 0.5 eV. Its own record lists a doubt.", "r²SCAN+rVV10": 5.46, "HSE06-D3(BJ)": 5.89, "rev-vdW-DF2": 5.14, "RPBE": 4.64, "ωB97M-V": 5.55}, {"member": "NMe₂", "note": "[Sc with 2 NMe₂] → [vacancy] + ScF(NMe₂)₂. By a learned potential, the surface with 2 NMe₂ on its Sc atom and 2 F fewer is metastable by about 0.5 eV. In r²SCAN+rVV10 the vacancy can heal by 0.5 eV. Its own record lists a doubt.", "r²SCAN+rVV10": 5.01, "HSE06-D3(BJ)": 5.31, "rev-vdW-DF2": 4.53, "RPBE": 3.1, "ωB97M-V": 5.15}, {"member": "OCH₃", "note": "[Sc with 2 OCH₃] → [vacancy] + ScF(OCH₃)₂. In r²SCAN+rVV10 the vacancy can heal by 0.5 eV. Its own record lists a doubt.", "r²SCAN+rVV10": 5.22, "HSE06-D3(BJ)": 5.52, "rev-vdW-DF2": 4.88, "RPBE": 4.08, "ωB97M-V": 5.27}, {"member": "OH", "note": "[Sc with 2 OH] → [vacancy] + ScF(OH)₂. With 2 OH, 1 OH lies under the surface, and no way there was calculated. So that state's energy isn't that of binding on top. In r²SCAN+rVV10 the vacancy can heal by 0.5 eV. Its own record lists a doubt.", "r²SCAN+rVV10": 5.32, "HSE06-D3(BJ)": 5.68, "rev-vdW-DF2": 5.02, "RPBE": 4.53, "ωB97M-V": 5.35}, {"member": "OiPr", "note": "[Sc with 2 OiPr] → [vacancy] + ScF(OiPr)₂. By a learned potential, the surface with 2 OiPr on its Sc atom and 2 F fewer is metastable by about 0.2 eV. In r²SCAN+rVV10 the vacancy can heal by 0.5 eV. Its own record lists a doubt.", "r²SCAN+rVV10": 5.38, "HSE06-D3(BJ)": 5.68, "rev-vdW-DF2": 4.92, "RPBE": 3.5, "ωB97M-V": 5.45}, {"member": "SCH₃", "note": "[Sc with 2 SCH₃] → [vacancy] + ScF(SCH₃)₂. In r²SCAN+rVV10 the vacancy can heal by 0.5 eV. Its own record lists a doubt.", "r²SCAN+rVV10": 5.74, "HSE06-D3(BJ)": 6.17, "rev-vdW-DF2": 5.29, "RPBE": 4.16, "ωB97M-V": 5.87}, {"member": "acac", "note": "[Sc with 2 acac] → [vacancy] + ScF(acac)₂. By a learned potential, the surface with 2 acac on its Sc atom and 2 F fewer is metastable by about 0.9 eV. In r²SCAN+rVV10 the vacancy can heal by 0.5 eV. Its own record lists a doubt.", "r²SCAN+rVV10": 4.65, "HSE06-D3(BJ)": 4.86, "rev-vdW-DF2": 4.1, "RPBE": 2.16, "ωB97M-V": 4.76}, {"member": "acnac", "note": "[Sc with 2 acnac] → [vacancy] + ScF(acnac)₂. By a learned potential, the surface with 2 acnac on its Sc atom and 2 F fewer is metastable by about 0.8 eV. In r²SCAN+rVV10 the vacancy can heal by 0.5 eV. Its own record lists a doubt.", "r²SCAN+rVV10": 4.34, "HSE06-D3(BJ)": 4.59, "rev-vdW-DF2": 3.82, "RPBE": 1.91, "ωB97M-V": 4.48}, {"member": "dmae", "note": "[Sc with 2 dmae] → [vacancy] + ScF(dmae)₂. With 2 dmae, 1 of the surface's own F has gone to a new site, and that state's energy includes this, on which the methods can differ much. By a learned potential, the surface with 2 dmae on its Sc atom and 2 F fewer is metastable by about 0.3 eV. In r²SCAN+rVV10 the vacancy can heal by 0.5 eV. Its own record lists a doubt.", "r²SCAN+rVV10": 5.7, "HSE06-D3(BJ)": 6.09, "rev-vdW-DF2": 5.25, "RPBE": 3.64, "ωB97M-V": 5.86}, {"member": "tfac", "note": "[Sc with 2 tfac] → [vacancy] + ScF(tfac)₂. By a learned potential, the surface with 2 tfac on its Sc atom and 2 F fewer is metastable by about 1.3 eV. In r²SCAN+rVV10 the vacancy can heal by 0.5 eV. Its own record lists a doubt.", "r²SCAN+rVV10": 4.51, "HSE06-D3(BJ)": 4.63, "rev-vdW-DF2": 3.94, "RPBE": 1.91, "ωB97M-V": 4.65}], "agreement": {"margin": 0.03, "all methods but RPBE": {"on_each_member's_sign": {"agree": 19, "disagree": 0}, "on_each_pair's_order": {"agree": 153, "disagree": 6, "too_close_to_tell": 12}}, "all methods": {"on_each_member's_sign": {"agree": 19, "disagree": 0}, "on_each_pair's_order": {"agree": 124, "disagree": 39, "too_close_to_tell": 8}}, "HSE06-D3(BJ) against r²SCAN+rVV10": {"on_each_member's_sign": {"agree": 19, "disagree": 0}, "on_each_pair's_order": {"agree": 162, "disagree": 2, "too_close_to_tell": 7}, "mean_difference": 0.328, "mean_absolute_difference_as_percent_of_the_mean_size": 6.4, "mean_absolute_difference_in_changes_between_members_as_percent_of_their_mean_size": 20.8}, "rev-vdW-DF2 against r²SCAN+rVV10": {"on_each_member's_sign": {"agree": 19, "disagree": 0}, "on_each_pair's_order": {"agree": 157, "disagree": 3, "too_close_to_tell": 11}, "mean_difference": -0.438, "mean_absolute_difference_as_percent_of_the_mean_size": 8.5, "mean_absolute_difference_in_changes_between_members_as_percent_of_their_mean_size": 15.8}, "ωB97M-V against r²SCAN+rVV10": {"on_each_member's_sign": {"agree": 19, "disagree": 0}, "on_each_pair's_order": {"agree": 163, "disagree": 0, "too_close_to_tell": 8}, "mean_difference": 0.106, "mean_absolute_difference_as_percent_of_the_mean_size": 2.1, "mean_absolute_difference_in_changes_between_members_as_percent_of_their_mean_size": 11.9}, "RPBE against r²SCAN+rVV10": {"on_each_member's_sign": {"agree": 19, "disagree": 0}, "on_each_pair's_order": {"agree": 127, "disagree": 37, "too_close_to_tell": 7}, "mean_difference": -1.65, "mean_absolute_difference_as_percent_of_the_mean_size": 32.0, "mean_absolute_difference_in_changes_between_members_as_percent_of_their_mean_size": 119.3}}}, {"quantity": "the energy of the whole removal from this site, in eV", "methods_and_checks": ["A model of a step in thermal atomic layer etching. Materials and reagents are varied systematically, so this pair needn't be a known or workable etch. Each value is the energy of its equation's right side less the left, so a large positive one is a very unfavourable step. What isn't in square brackets is a gas. Each gas is the one written molecule, though some would condense or form dimers, as those of Al and Ga do strongly. Plane-wave PAW DFT, with no zero-point terms. Learned potentials proposed the structures, r²SCAN+rVV10 converged them, and any other method is a single point on those. RPBE has no dispersion term, so can put a state that dispersion binds, as it does a large adsorbed molecule, far too high. This sort missed our check against the temperatures at which chlorosilanes and TiCl₄ begin to etch fluoride powders, which tests only an order. Over 17 cases, the energy of an atom's whole removal from one flat face in r²SCAN+rVV10 put 28 of 38 like pairs (74%) in the measured order, where the mark was 75% and chance gives 50%. Those cases rest on seven slabs, and no other ligand or sort of surface was tested. With two or more ligands on the atom, one search alone can miss a far lower form. "], "members": [{"member": "Br", "note": "[surface] + 2 HBr → [vacancy] + ScFBr₂ + 2 HF. In r²SCAN+rVV10 the vacancy can heal by 0.5 eV. Its own record lists a doubt.", "r²SCAN+rVV10": 5.2, "HSE06-D3(BJ)": 5.57, "rev-vdW-DF2": 5.08, "RPBE": 4.83, "ωB97M-V": 5.28}, {"member": "CF₃COO", "note": "[surface] + 2 CF₃COOH → [vacancy] + ScF(CF₃COO)₂ + 2 HF. In r²SCAN+rVV10 the vacancy can heal by 0.5 eV. Its own record lists a doubt.", "r²SCAN+rVV10": 4.57, "HSE06-D3(BJ)": 5.07, "rev-vdW-DF2": 4.45, "RPBE": 4.47, "ωB97M-V": 4.64}, {"member": "CH₃", "note": "[surface] + 2 CH₄ → [vacancy] + ScF(CH₃)₂ + 2 HF. In r²SCAN+rVV10 the vacancy can heal by 0.5 eV. Its own record lists a doubt.", "r²SCAN+rVV10": 10.42, "HSE06-D3(BJ)": 10.66, "rev-vdW-DF2": 10.06, "RPBE": 9.79, "ωB97M-V": 10.31}, {"member": "CH₃COO", "note": "[surface] + 2 CH₃COOH → [vacancy] + ScF(CH₃COO)₂ + 2 HF. In r²SCAN+rVV10 the vacancy can heal by 0.5 eV. Its own record lists a doubt.", "r²SCAN+rVV10": 4.41, "HSE06-D3(BJ)": 4.9, "rev-vdW-DF2": 4.29, "RPBE": 4.35, "ωB97M-V": 4.47}, {"member": "Cl", "note": "[surface] + 2 HCl → [vacancy] + ScFCl₂ + 2 HF. In r²SCAN+rVV10 the vacancy can heal by 0.5 eV. Its own record lists a doubt.", "r²SCAN+rVV10": 5.28, "HSE06-D3(BJ)": 5.66, "rev-vdW-DF2": 5.11, "RPBE": 4.88, "ωB97M-V": 5.33}, {"member": "C₂H₅", "note": "[surface] + 2 C₂H₆ → [vacancy] + ScF(C₂H₅)₂ + 2 HF. In r²SCAN+rVV10 the vacancy can heal by 0.5 eV. Its own record lists a doubt.", "r²SCAN+rVV10": 10.29, "HSE06-D3(BJ)": 10.63, "rev-vdW-DF2": 9.95, "RPBE": 9.87, "ωB97M-V": 10.33}, {"member": "HCOO", "note": "[surface] + 2 HCOOH → [vacancy] + ScF(HCOO)₂ + 2 HF. In r²SCAN+rVV10 the vacancy can heal by 0.5 eV. Its own record lists a doubt.", "r²SCAN+rVV10": 4.56, "HSE06-D3(BJ)": 5.06, "rev-vdW-DF2": 4.45, "RPBE": 4.48, "ωB97M-V": 4.61}, {"member": "I", "note": "[surface] + 2 HI → [vacancy] + ScFI₂ + 2 HF. In r²SCAN+rVV10 the vacancy can heal by 0.5 eV. Its own record lists a doubt.", "r²SCAN+rVV10": 5.41, "HSE06-D3(BJ)": 5.74, "rev-vdW-DF2": 5.31, "RPBE": 5.04, "ωB97M-V": 5.52}, {"member": "Me₂amd", "note": "[surface] + 2 H(Me₂amd) → [vacancy] + ScF(Me₂amd)₂ + 2 HF. In r²SCAN+rVV10 the vacancy can heal by 0.5 eV. Its own record lists a doubt.", "r²SCAN+rVV10": 5.45, "HSE06-D3(BJ)": 5.8, "rev-vdW-DF2": 5.27, "RPBE": 5.41, "ωB97M-V": 5.45}, {"member": "NH₂", "note": "[surface] + 2 NH₃ → [vacancy] + ScF(NH₂)₂ + 2 HF. In r²SCAN+rVV10 the vacancy can heal by 0.5 eV. Its own record lists a doubt.", "r²SCAN+rVV10": 7.73, "HSE06-D3(BJ)": 8.08, "rev-vdW-DF2": 7.38, "RPBE": 7.21, "ωB97M-V": 7.69}, {"member": "NMe₂", "note": "[surface] + 2 HNMe₂ → [vacancy] + ScF(NMe₂)₂ + 2 HF. In r²SCAN+rVV10 the vacancy can heal by 0.5 eV. Its own record lists a doubt.", "r²SCAN+rVV10": 7.65, "HSE06-D3(BJ)": 8.02, "rev-vdW-DF2": 7.28, "RPBE": 7.23, "ωB97M-V": 7.73}, {"member": "OCH₃", "note": "[surface] + 2 CH₃OH → [vacancy] + ScF(OCH₃)₂ + 2 HF. In r²SCAN+rVV10 the vacancy can heal by 0.5 eV. Its own record lists a doubt.", "r²SCAN+rVV10": 6.08, "HSE06-D3(BJ)": 6.49, "rev-vdW-DF2": 5.76, "RPBE": 5.67, "ωB97M-V": 6.1}, {"member": "OH", "note": "[surface] + 2 H₂O → [vacancy] + ScF(OH)₂ + 2 HF. In r²SCAN+rVV10 the vacancy can heal by 0.5 eV. Its own record lists a doubt.", "r²SCAN+rVV10": 6.27, "HSE06-D3(BJ)": 6.69, "rev-vdW-DF2": 5.97, "RPBE": 5.85, "ωB97M-V": 6.24}, {"member": "OiPr", "note": "[surface] + 2 iPrOH → [vacancy] + ScF(OiPr)₂ + 2 HF. In r²SCAN+rVV10 the vacancy can heal by 0.5 eV. Its own record lists a doubt.", "r²SCAN+rVV10": 6.06, "HSE06-D3(BJ)": 6.45, "rev-vdW-DF2": 5.74, "RPBE": 5.7, "ωB97M-V": 6.07}, {"member": "SCH₃", "note": "[surface] + 2 CH₃SH → [vacancy] + ScF(SCH₃)₂ + 2 HF. In r²SCAN+rVV10 the vacancy can heal by 0.5 eV. Its own record lists a doubt.", "r²SCAN+rVV10": 6.87, "HSE06-D3(BJ)": 7.22, "rev-vdW-DF2": 6.64, "RPBE": 6.48, "ωB97M-V": 7.02}, {"member": "acac", "note": "[surface] + 2 Hacac → [vacancy] + ScF(acac)₂ + 2 HF. In r²SCAN+rVV10 the vacancy can heal by 0.5 eV. Its own record lists a doubt.", "r²SCAN+rVV10": 3.84, "HSE06-D3(BJ)": 4.29, "rev-vdW-DF2": 3.79, "RPBE": 3.91, "ωB97M-V": 3.76}, {"member": "acnac", "note": "[surface] + 2 Hacnac → [vacancy] + ScF(acnac)₂ + 2 HF. In r²SCAN+rVV10 the vacancy can heal by 0.5 eV. Its own record lists a doubt.", "r²SCAN+rVV10": 4.38, "HSE06-D3(BJ)": 4.81, "rev-vdW-DF2": 4.3, "RPBE": 4.46, "ωB97M-V": 4.33}, {"member": "dmae", "note": "[surface] + 2 Hdmae → [vacancy] + ScF(dmae)₂ + 2 HF. In r²SCAN+rVV10 the vacancy can heal by 0.5 eV. Its own record lists a doubt.", "r²SCAN+rVV10": 4.42, "HSE06-D3(BJ)": 4.94, "rev-vdW-DF2": 4.28, "RPBE": 4.73, "ωB97M-V": 4.45}, {"member": "tfac", "note": "[surface] + 2 Htfac → [vacancy] + ScF(tfac)₂ + 2 HF. In r²SCAN+rVV10 the vacancy can heal by 0.5 eV. Its own record lists a doubt.", "r²SCAN+rVV10": 3.84, "HSE06-D3(BJ)": 4.28, "rev-vdW-DF2": 3.79, "RPBE": 3.92, "ωB97M-V": 3.75}], "agreement": {"margin": 0.03, "all methods but RPBE": {"on_each_member's_sign": {"agree": 19, "disagree": 0}, "on_each_pair's_order": {"agree": 161, "disagree": 2, "too_close_to_tell": 8}}, "all methods": {"on_each_member's_sign": {"agree": 19, "disagree": 0}, "on_each_pair's_order": {"agree": 157, "disagree": 6, "too_close_to_tell": 8}}, "HSE06-D3(BJ) against r²SCAN+rVV10": {"on_each_member's_sign": {"agree": 19, "disagree": 0}, "on_each_pair's_order": {"agree": 165, "disagree": 0, "too_close_to_tell": 6}, "mean_difference": 0.402, "mean_absolute_difference_as_percent_of_the_mean_size": 6.8, "mean_absolute_difference_in_changes_between_members_as_percent_of_their_mean_size": 3.9}, "rev-vdW-DF2 against r²SCAN+rVV10": {"on_each_member's_sign": {"agree": 19, "disagree": 0}, "on_each_pair's_order": {"agree": 163, "disagree": 1, "too_close_to_tell": 7}, "mean_difference": -0.202, "mean_absolute_difference_as_percent_of_the_mean_size": 3.4, "mean_absolute_difference_in_changes_between_members_as_percent_of_their_mean_size": 6.3}, "ωB97M-V against r²SCAN+rVV10": {"on_each_member's_sign": {"agree": 19, "disagree": 0}, "on_each_pair's_order": {"agree": 163, "disagree": 2, "too_close_to_tell": 6}, "mean_difference": 0.0184, "mean_absolute_difference_as_percent_of_the_mean_size": 1.0, "mean_absolute_difference_in_changes_between_members_as_percent_of_their_mean_size": 3.9}, "RPBE against r²SCAN+rVV10": {"on_each_member's_sign": {"agree": 19, "disagree": 0}, "on_each_pair's_order": {"agree": 160, "disagree": 3, "too_close_to_tell": 8}, "mean_difference": -0.234, "mean_absolute_difference_as_percent_of_the_mean_size": 4.9, "mean_absolute_difference_in_changes_between_members_as_percent_of_their_mean_size": 13.7}}}, {"quantity": "the energy of the whole removal from the bulk crystal, in eV", "methods_and_checks": ["A model of a step in thermal atomic layer etching. Materials and reagents are varied systematically, so this pair needn't be a known or workable etch. Each value is the energy of its equation's right side less the left, so a large positive one is a very unfavourable step. What isn't in square brackets is a gas. Each gas is the one written molecule, though some would condense or form dimers, as those of Al and Ga do strongly. Plane-wave PAW DFT, with no zero-point terms. Learned potentials proposed the structures, r²SCAN+rVV10 converged them, and any other method is a single point on those. RPBE has no dispersion term, so can put a state that dispersion binds, as it does a large adsorbed molecule, far too high. This sort missed our check against the temperatures at which chlorosilanes and TiCl₄ begin to etch fluoride powders, which tests only an order. Over 17 cases, the energy of an atom's whole removal from one flat face in r²SCAN+rVV10 put 28 of 38 like pairs (74%) in the measured order, where the mark was 75% and chance gives 50%. Those cases rest on seven slabs, and no other ligand or sort of surface was tested. With two or more ligands on the atom, one search alone can miss a far lower form. "], "members": [{"member": "Br", "note": "[Sc's share of the crystal] + 2 HBr → ScFBr₂ + 2 HF. Its own record lists a doubt.", "r²SCAN+rVV10": 3.92, "HSE06-D3(BJ)": 3.74, "rev-vdW-DF2": 3.56, "RPBE": 2.74, "ωB97M-V": 3.98}, {"member": "CF₃COO", "note": "[Sc's share of the crystal] + 2 CF₃COOH → ScF(CF₃COO)₂ + 2 HF. Its own record lists a doubt.", "r²SCAN+rVV10": 3.29, "HSE06-D3(BJ)": 3.24, "rev-vdW-DF2": 2.94, "RPBE": 2.38, "ωB97M-V": 3.33}, {"member": "CH₃", "note": "[Sc's share of the crystal] + 2 CH₄ → ScF(CH₃)₂ + 2 HF. Its own record lists a doubt.", "r²SCAN+rVV10": 9.14, "HSE06-D3(BJ)": 8.83, "rev-vdW-DF2": 8.55, "RPBE": 7.7, "ωB97M-V": 9.0}, {"member": "CH₃COO", "note": "[Sc's share of the crystal] + 2 CH₃COOH → ScF(CH₃COO)₂ + 2 HF. Its own record lists a doubt.", "r²SCAN+rVV10": 3.13, "HSE06-D3(BJ)": 3.07, "rev-vdW-DF2": 2.78, "RPBE": 2.25, "ωB97M-V": 3.16}, {"member": "Cl", "note": "[Sc's share of the crystal] + 2 HCl → ScFCl₂ + 2 HF. Its own record lists a doubt.", "r²SCAN+rVV10": 4.0, "HSE06-D3(BJ)": 3.83, "rev-vdW-DF2": 3.6, "RPBE": 2.79, "ωB97M-V": 4.03}, {"member": "C₂H₅", "note": "[Sc's share of the crystal] + 2 C₂H₆ → ScF(C₂H₅)₂ + 2 HF. Its own record lists a doubt.", "r²SCAN+rVV10": 9.01, "HSE06-D3(BJ)": 8.8, "rev-vdW-DF2": 8.44, "RPBE": 7.78, "ωB97M-V": 9.03}, {"member": "HCOO", "note": "[Sc's share of the crystal] + 2 HCOOH → ScF(HCOO)₂ + 2 HF. Its own record lists a doubt.", "r²SCAN+rVV10": 3.29, "HSE06-D3(BJ)": 3.23, "rev-vdW-DF2": 2.94, "RPBE": 2.39, "ωB97M-V": 3.31}, {"member": "I", "note": "[Sc's share of the crystal] + 2 HI → ScFI₂ + 2 HF. Its own record lists a doubt.", "r²SCAN+rVV10": 4.14, "HSE06-D3(BJ)": 3.91, "rev-vdW-DF2": 3.8, "RPBE": 2.95, "ωB97M-V": 4.22}, {"member": "Me₂amd", "note": "[Sc's share of the crystal] + 2 H(Me₂amd) → ScF(Me₂amd)₂ + 2 HF. Its own record lists a doubt.", "r²SCAN+rVV10": 4.18, "HSE06-D3(BJ)": 3.97, "rev-vdW-DF2": 3.76, "RPBE": 3.32, "ωB97M-V": 4.15}, {"member": "NH₂", "note": "[Sc's share of the crystal] + 2 NH₃ → ScF(NH₂)₂ + 2 HF. Its own record lists a doubt.", "r²SCAN+rVV10": 6.45, "HSE06-D3(BJ)": 6.25, "rev-vdW-DF2": 5.87, "RPBE": 5.12, "ωB97M-V": 6.39}, {"member": "NMe₂", "note": "[Sc's share of the crystal] + 2 HNMe₂ → ScF(NMe₂)₂ + 2 HF. Its own record lists a doubt.", "r²SCAN+rVV10": 6.37, "HSE06-D3(BJ)": 6.19, "rev-vdW-DF2": 5.77, "RPBE": 5.14, "ωB97M-V": 6.43}, {"member": "OCH₃", "note": "[Sc's share of the crystal] + 2 CH₃OH → ScF(OCH₃)₂ + 2 HF. Its own record lists a doubt.", "r²SCAN+rVV10": 4.8, "HSE06-D3(BJ)": 4.66, "rev-vdW-DF2": 4.25, "RPBE": 3.58, "ωB97M-V": 4.8}, {"member": "OH", "note": "[Sc's share of the crystal] + 2 H₂O → ScF(OH)₂ + 2 HF. Its own record lists a doubt.", "r²SCAN+rVV10": 5.0, "HSE06-D3(BJ)": 4.86, "rev-vdW-DF2": 4.46, "RPBE": 3.76, "ωB97M-V": 4.93}, {"member": "OiPr", "note": "[Sc's share of the crystal] + 2 iPrOH → ScF(OiPr)₂ + 2 HF. Its own record lists a doubt.", "r²SCAN+rVV10": 4.78, "HSE06-D3(BJ)": 4.61, "rev-vdW-DF2": 4.23, "RPBE": 3.61, "ωB97M-V": 4.77}, {"member": "SCH₃", "note": "[Sc's share of the crystal] + 2 CH₃SH → ScF(SCH₃)₂ + 2 HF. Its own record lists a doubt.", "r²SCAN+rVV10": 5.59, "HSE06-D3(BJ)": 5.39, "rev-vdW-DF2": 5.13, "RPBE": 4.39, "ωB97M-V": 5.71}, {"member": "acac", "note": "[Sc's share of the crystal] + 2 Hacac → ScF(acac)₂ + 2 HF. Its own record lists a doubt.", "r²SCAN+rVV10": 2.56, "HSE06-D3(BJ)": 2.46, "rev-vdW-DF2": 2.28, "RPBE": 1.82, "ωB97M-V": 2.46}, {"member": "acnac", "note": "[Sc's share of the crystal] + 2 Hacnac → ScF(acnac)₂ + 2 HF. Its own record lists a doubt.", "r²SCAN+rVV10": 3.11, "HSE06-D3(BJ)": 2.98, "rev-vdW-DF2": 2.79, "RPBE": 2.37, "ωB97M-V": 3.03}, {"member": "dmae", "note": "[Sc's share of the crystal] + 2 Hdmae → ScF(dmae)₂ + 2 HF. Its own record lists a doubt.", "r²SCAN+rVV10": 3.14, "HSE06-D3(BJ)": 3.11, "rev-vdW-DF2": 2.77, "RPBE": 2.64, "ωB97M-V": 3.14}, {"member": "tfac", "note": "[Sc's share of the crystal] + 2 Htfac → ScF(tfac)₂ + 2 HF. Its own record lists a doubt.", "r²SCAN+rVV10": 2.56, "HSE06-D3(BJ)": 2.45, "rev-vdW-DF2": 2.27, "RPBE": 1.83, "ωB97M-V": 2.44}], "agreement": {"margin": 0.03, "all methods but RPBE": {"on_each_member's_sign": {"agree": 19, "disagree": 0}, "on_each_pair's_order": {"agree": 162, "disagree": 2, "too_close_to_tell": 7}}, "all methods": {"on_each_member's_sign": {"agree": 19, "disagree": 0}, "on_each_pair's_order": {"agree": 158, "disagree": 6, "too_close_to_tell": 7}}, "HSE06-D3(BJ) against r²SCAN+rVV10": {"on_each_member's_sign": {"agree": 19, "disagree": 0}, "on_each_pair's_order": {"agree": 164, "disagree": 0, "too_close_to_tell": 7}, "mean_difference": -0.152, "mean_absolute_difference_as_percent_of_the_mean_size": 3.3, "mean_absolute_difference_in_changes_between_members_as_percent_of_their_mean_size": 3.9}, "rev-vdW-DF2 against r²SCAN+rVV10": {"on_each_member's_sign": {"agree": 19, "disagree": 0}, "on_each_pair's_order": {"agree": 164, "disagree": 1, "too_close_to_tell": 6}, "mean_difference": -0.435, "mean_absolute_difference_as_percent_of_the_mean_size": 9.3, "mean_absolute_difference_in_changes_between_members_as_percent_of_their_mean_size": 6.2}, "ωB97M-V against r²SCAN+rVV10": {"on_each_member's_sign": {"agree": 19, "disagree": 0}, "on_each_pair's_order": {"agree": 162, "disagree": 2, "too_close_to_tell": 7}, "mean_difference": -0.00789, "mean_absolute_difference_as_percent_of_the_mean_size": 1.2, "mean_absolute_difference_in_changes_between_members_as_percent_of_their_mean_size": 3.9}, "RPBE against r²SCAN+rVV10": {"on_each_member's_sign": {"agree": 19, "disagree": 0}, "on_each_pair's_order": {"agree": 159, "disagree": 3, "too_close_to_tell": 9}, "mean_difference": -1.05, "mean_absolute_difference_as_percent_of_the_mean_size": 22.5, "mean_absolute_difference_in_changes_between_members_as_percent_of_their_mean_size": 13.6}}}]}